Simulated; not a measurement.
{"formula": "CsK2MnH6", "space_group": "I4/mmm", "property": "relaxed structure and formation energy", "method": {"name": "r²SCAN", "program": "dft", "known_error": "On compounds other than oxides and halides in our tests, it missed measured formation enthalpies by 0.06 eV per atom and volumes by 1.6% on average. Its competing phases and elements may have used any of our builds. Put on one zero, their energies agreed within 0.13 meV per atom in nine of ten, but about one magnetic run in fifty ended in another state."}, "notes": ["A learned potential took the relaxation's first steps, and DFT finished it. No distortion of lower symmetry was looked for, except any that an order of spins or orbitals brings, so the crystal may be unstable against one.", "The hull is built from a list of measured and predicted phases of these elements, in the same method. Most of those were relaxed by a learned potential and then loosely by DFT, which in a few left the potential's cell as it was.", "In our tests the cohesive energies of 22 transition metals missed by 0.4 eV per atom on average, and a compound carries its elements' errors in proportion.", "The formation energy leaves out zero-point energy, which matters with so much hydrogen.", "A label such as H1 counts that element's sites, in the structure's order.", "The formation energy is relative to bcc Cs, bcc K, antiferromagnetic δ-Mn (lower in r²SCAN than its usual form) and H₂ molecules.", "Our list of phases has no other structure of this formula, so none was compared.", "Its gap is called direct or indirect in the zone of the magnetic cell, which is 4 times as large as the crystal's primitive cell and folds its bands.", "r²SCAN can choose the wrong magnetic order, or give one to a crystal that really has none."], "caution": "Some of these results are doubtful; see the notes after them.", "values": {"formation_energy_eV_per_atom": -0.194, "energy_above_hull_meV_per_atom": 45, "cohesive_energy_eV_per_atom": 2.16, "band_gap_eV": 0.49, "gap_is_direct": false, "least_direct_gap_eV": 0.5, "density_g_per_cm3": 2.85, "volume_Å3_per_atom": 15.87, "magnetic_order": "antiferromagnetic", "kind_of_order_is_decided_in_this_method": true, "net_moment_μB_per_formula_unit": 0.0, "dimensions_of_bonding": 3, "is_polar": false, "nearest_neighbours_Å": {"Mn–H": 1.65, "K–H": 2.65, "Cs–H": 2.97}, "neighbours": {"Cs": "10 H (2 at 2.97 and 8 at 3.18 Å)", "K": "8 H (4 at 2.65 and 4 at 2.99 Å)", "Mn": "6 H (4 at 1.65 and 2 at 1.69 Å) [MnH₆ octahedron]", "H1": "1 Mn at 1.69 Å, 1 Cs at 2.97 Å and 4 K at 2.99 Å", "H2": "1 Mn at 1.65 Å, 2 K at 2.65 Å and 2 Cs at 3.18 Å"}, "shortest_distances_of_other_pairs_Å": {"Cs–K": 3.73, "K–Mn": 3.73}, "lowest_mixture_of_other_formulas": [{"formula": "K2MnH6", "space_group": "Fm-3m", "share_of_atoms": 0.45, "formation_energy_eV_per_atom": -0.215, "structure_is_from": "Alexandria"}, {"formula": "Cs3MnH5", "space_group": "I4/mcm", "share_of_atoms": 0.3, "formation_energy_eV_per_atom": -0.256, "structure_is_from": "the Materials Project"}, {"formula": "K3MnH5", "space_group": "I4/mcm", "share_of_atoms": 0.15, "formation_energy_eV_per_atom": -0.242, "structure_is_from": "the Materials Project"}, {"formula": "KH", "space_group": "Fm-3m", "share_of_atoms": 0.1, "formation_energy_eV_per_atom": -0.292, "structure_is_from": "the Materials Project"}], "energy_above_that_mixture_meV_per_atom": 45}, "structure": {"cell": {"a": 5.837, "c": 9.318}, "sites": [["Cs", "2a", 0, 0, 0], ["K", "4d", 0, 0.5, 0.25], ["Mn", "2b", 0, 0, 0.5], ["H", "4e", 0, 0, 0.3189], ["H", "8j", 0.217, 0.5, 0]], "relaxed_in": "r²SCAN", "before_relaxation": {"source": "a calculated one, made by putting other elements into a structure from the Materials Project or the Crystallography Open Database and relaxing it with the learned potential PET-OMat", "space_group": "I4/mmm", "cell": {"a": 5.908, "c": 9.354}, "sites": [["Cs", "2a", 0, 0, 0], ["K", "4d", 0, 0.5, 0.25], ["Mn", "2b", 0, 0, 0.5], ["H", "4e", 0, 0, 0.3193], ["H", "8j", 0.2192, 0.5, 0]]}}, "notes_on_the_results": {"notes": ["In its magnetic order, a distortion strains the crystal by up to 0.2% and shifts atoms by up to 0.01 Å, which is averaged out in the structure that is given.", "Without a U, the gap in r²SCAN of a compound with moments on an open d shell can be several times too narrow."]}, "run_times": {"relaxation_and_ground_state": ["r²SCAN single point (10 atoms, 75 k-points, spin-polarised): 22 s on 4 vCPUs (Intel Xeon).", "r²SCAN single point (20 atoms, 150 k-points, spin-polarised, light settings): 33 s on 16 vCPUs (Intel Xeon).", "r²SCAN relaxation, 4 runs (spin-polarised): from 13 s (10 atoms, 245 k-points, 5 steps) to 93 s (40 atoms, 36 k-points, 5 steps) on 16 vCPUs (Intel Xeon), summing to 2.4 min.", "r²SCAN single point, 7 runs (10 atoms, light settings): from 9 s (7×7×7 k-mesh) to 16 s (8×8×8 k-mesh, spin-polarised) on 4 vCPUs (Intel Xeon), summing to 90 s.", "r²SCAN single point, 11 runs (spin-polarised): from 9 s (10 atoms, 600 k-points) to 5.0 min (40 atoms, 128 k-points) on 16 vCPUs (Intel Xeon), summing to 12 min.", "r²SCAN single point with band energies, 3 runs (40 atoms, 128 k-points, spin-polarised): from 1.8 min (bands at 46 k-points) to 3.4 min (bands at 132 k-points) on 16 vCPUs (Intel Xeon), summing to 7.1 min.", "Together these used 6.2 vCPU-hours."]}}